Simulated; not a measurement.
{"formula": "CuZn2SeO6", "space_group": "C2/c", "property": "relaxed structure and formation energy", "method": {"name": "r²SCAN+U (U = 3 eV on Cu)", "program": "dft", "known_error": "On oxides, oxysalts and halides of mono- and divalent Cu in our tests, each left out of the fit of its elements' energies, it missed measured formation enthalpies by 0.02 eV per atom on average. Its competing phases and elements may have used any of our builds. Put on one zero, their energies agreed within 0.13 meV per atom in nine of ten, but about one magnetic run in fifty ended in another state."}, "notes": ["A learned potential took the relaxation's first steps, and DFT finished it. No distortion of lower symmetry was looked for, except any that an order of spins or orbitals brings, so the crystal may be unstable against one.", "The hull is built from a list of measured and predicted phases of these elements, in the same method. Most of those were relaxed by a learned potential and then loosely by DFT, which in a few left the potential's cell as it was.", "The energies of the metals with a U, and of O₂, F₂ and Cl₂, each have a shift that is fitted to measured formation enthalpies.", "A label such as O1 counts that element's sites, in the structure's order.", "Our list of phases has no other structure of this formula, so none was compared.", "Its gap is called direct or indirect in the zone of the magnetic cell, which is twice as large as the crystal's primitive cell and folds its bands.", "In our tests on ten oxides and oxychlorides of divalent Cu, the gap in r²SCAN with a U missed measured ones by 0.4 eV on average, and was from 1.0 too narrow to 0.4 too wide.", "r²SCAN+U can choose the wrong magnetic order, or give one to a crystal that really has none."], "caution": "Some of these results are doubtful; see the notes after them.", "structure": {"cell": {"a": 9.333, "b": 8.597, "c": 5.308, "beta": 93.76}, "sites": [["Cu", "4e", 0, 0.0823, 0.25], ["Zn", "8f", 0.1782, 0.3983, 0.2871], ["Se", "4e", 0, 0.7434, 0.25], ["O", "8f", 0.0941, 0.2448, 0.0583], ["O", "8f", 0.1142, 0.0982, 0.6444], ["O", "8f", 0.1233, 0.3969, 0.6426]], "relaxed_in": "r²SCAN+U (U = 3 eV on Cu)", "before_relaxation": {"source": "a calculated one from the Alexandria database", "space_group": "C2/c", "cell": {"a": 9.481, "b": 8.725, "c": 5.399, "beta": 93.53}, "sites": [["Cu", "4e", 0, 0.0822, 0.25], ["Zn", "8f", 0.178, 0.3982, 0.2862], ["Se", "4e", 0, 0.7435, 0.25], ["O", "8f", 0.0941, 0.2434, 0.0601], ["O", "8f", 0.1141, 0.0967, 0.6443], ["O", "8f", 0.1245, 0.3968, 0.6421]]}}, "values": {"formation_energy_eV_per_atom": -1.121, "energy_above_hull_meV_per_atom": 63, "band_gap_eV": 1.53, "gap_is_direct": false, "least_direct_gap_eV": 1.58, "density_g_per_cm3": 5.77, "volume_Å3_per_atom": 10.62, "magnetic_order": "antiferromagnetic", "kind_of_order_is_decided_in_this_method": true, "net_moment_μB_per_formula_unit": 0.0, "dimensions_of_bonding": 3, "is_polar": false, "nearest_neighbours_Å": {"Se–O": 1.79, "Zn–O": 1.93, "Cu–O": 1.97}, "neighbours": {"Cu": "6 O (2 at 1.97, 2 at 1.98 and 2 at 2.29 Å) [CuO₆ octahedron, uneven bonds, angles 71 to 103°]", "Zn": "4 O at 1.93 to 1.99 Å [ZnO₄ tetrahedron, angles 98 to 119°]", "Se": "6 O (2 at 1.79, 2 at 1.81 and 2 at 1.84 Å) [SeO₆ octahedron, angles 84 to 95°]", "O1": "1 Se at 1.81 Å, 1 Zn at 1.93 Å and 1 Cu at 1.97 Å", "O2": "1 Se at 1.84 Å, 1 Zn at 1.95 Å and 2 Cu at 1.98 and 2.29 Å", "O3": "1 Se at 1.79 Å and 2 Zn at 1.97 and 1.99 Å"}, "shortest_distances_of_other_pairs_Å": {"Cu–Cu": 3.01, "Zn–Zn": 3.18, "Cu–Zn": 3.18}, "lowest_mixture_of_other_formulas": [{"formula": "ZnSeO4", "space_group": "Pnma", "share_of_atoms": 0.6, "formation_energy_eV_per_atom": -1.133, "structure_is_from": "the Materials Project"}, {"formula": "CuO", "space_group": "C2/c", "share_of_atoms": 0.2, "formation_energy_eV_per_atom": -0.813, "structure_is_from": "the Materials Project"}, {"formula": "ZnO", "space_group": "P6_3mc", "share_of_atoms": 0.2, "formation_energy_eV_per_atom": -1.71, "structure_is_from": "the Materials Project"}], "energy_above_that_mixture_meV_per_atom": 63}, "notes_on_the_results": {"notes": ["Through its 6 O, Cu shares edges with 2 Cu and 3 Se, and corners with 6 Zn. Through its 4 O, Zn shares corners with 3 Cu, 2 Zn (Zn–O–Zn 107°) and 4 Se. Through its 6 O, Se shares edges with 3 Cu, and corners with 8 Zn.", "The formation energy is relative to Cu's fitted energy, hcp Zn, trigonal Se and O₂'s fitted energy.", "Occupations of the d shells' natural orbitals, out of 1 for each spin, with U = 3 eV on Cu: Cu, majority 1.00 × 2, 0.99 × 3 and minority 1.00 × 2, 0.99 × 2, 0.32.", "The electrons with a U may settle in several states, and this is the lowest that a search found in this cell."]}, "run_times": {"relaxation_and_ground_state": ["The learned potential PET-MAD, first guess at the structure, which DFT may not use (20 atoms): 15 s on 4 vCPUs (AMD EPYC).", "r²SCAN+U single point, 8 runs (20 atoms): from 9 s (30 k-points, light settings) to 25 s (30 k-points, spin-polarised, light settings) on 4 vCPUs (AMD EPYC), summing to 2.4 min.", "r²SCAN+U single point, 13 runs (spin-polarised): from 12 s (40 atoms, 16 k-points, light settings) to 48 s (40 atoms, 112 k-points) on 16 vCPUs (AMD EPYC), summing to 3.7 min.", "r²SCAN+U search for the lowest filling of the orbitals (20 atoms, 18 k-points, spin-polarised, light settings): 67 s on 4 vCPUs (AMD EPYC).", "r²SCAN+U search for the lowest filling of the orbitals (40 atoms, 9 k-points, spin-polarised, light settings): 14 s on 16 vCPUs (AMD EPYC).", "r²SCAN+U relaxation (20 atoms, 48 k-points, spin-polarised, 6 steps): 16 s on 16 vCPUs (AMD EPYC).", "r²SCAN+U single point with band energies, 3 runs (40 atoms, 112 k-points, spin-polarised): from 56 s (bands at 17 k-points) to 57 s (bands at 25 k-points) on 16 vCPUs (AMD EPYC), summing to 2.8 min.", "Together these used 2.1 vCPU-hours."]}}